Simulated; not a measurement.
{"title": "N₂H₄(g) + C₂H₅* → N₂H₃* + C₂H₆(g), at a surface Ga atom on GaN(11-20)", "sort": "exchange with a surface group", "process": "epitaxy on GaN from the vapour, or its doping, pretreatment or contamination", "equation": "N₂H₄(g) + C₂H₅* → N₂H₃* + C₂H₆(g)", "surface": "GaN(11-20): the unreconstructed a-plane. It is clean but for the reacting site. The site is two bonded surface atoms (Ga and N), of which the first bears C₂H₅ and the second H. The step takes place at the first of those two atoms. In the equation, * marks a group on the surface.", "molecules": ["hydrazine"], "series": [{"series": "exchange with a surface group, as the reaction changes (crystal: GaN; face: (11-20); cover of the other sites: none; other atom's group: H; at a surface Ga atom)", "what_changes": "the reaction", "here": "N₂H₄(g) + C₂H₅* → N₂H₃* + C₂H₆(g)"}, {"series": "exchange with a surface group, as the face changes (reaction: N₂H₄(g) + C₂H₅* → N₂H₃* + C₂H₆(g); crystal: GaN; cover of the other sites: none; other atom's group: H; at a surface Ga atom)", "what_changes": "the face", "here": "(11-20)"}], "method": {"slab": "The slab has 5 atomic layers, and was built at the bulk's r²SCAN+rVV10 lattice constants. Its lowest layer is held, as is the underside's ending of H. The top's reconstruction and cover were chosen, and weren't tested against others. For this record DFT relaxed all but the 32 held atoms of the slab's 104 (Ga₄₀C₂H₂₂N₄₀), in a periodic cell of 11.01 by 10.35 Å at 90° (1.14 nm²) that is 25 Å high.", "dft": "Plane-wave PAW DFT in our DFT code, with a cutoff of 510 eV (around which the plane waves fade out), a 2×2 mesh of k-points shifted from Γ by 0.5 and 0.5 of a step, Gaussian smearing of 0.02 eV and a dipole correction. Each gas is one molecule in a box, at the same cutoff. Structures were converged on r²SCAN+rVV10's own forces, to 0.03 eV/Å unless a doubt says otherwise, by our optimiser, in which a learned potential only chooses the next point. Each energy is then a single point with a search for lower electronic states, magnetic ones included. The values in HSE06-D3(BJ), rev-vdW-DF2, RPBE and ωB97M-V are such single points on r²SCAN+rVV10's structures, and not those methods' own minima or saddles. RPBE has no dispersion term, so can put a state that dispersion binds, as it does a large adsorbed molecule, far too high.", "search": "Paths were searched with the potential PET-MAD (PET-MAD-S 1.6, learned from r²SCAN without spin), with D3(BJ) added. From 3 choices of reacting atoms it relaxed 112 poses with the bonds half made, tried to climb from 16 of them to saddles, and drove the bonds from 10 other starts, and found 26 paths, repeats included. A first search, which drew the gas to the group's own site, gave a higher path. This one drew it to the bare atoms beside that site. 6 of the lowest paths were then tried in DFT. The record gives one that runs downhill from the gas if there is one, and otherwise the lowest, preferring those without side reactions. Each saddle has a negative curvature in DFT, and was followed down on both sides. A lower path, or another reaction altogether, may exist. Any barrier between the gas and the path's start wasn't searched for in DFT.", "zero_point_terms": "They are harmonic, from the vibrations of 16 atoms at and around the reacting bonds, with all the others held. Each is for r²SCAN+rVV10's own states, and needn't suit a method whose value is between others. None is given for a value whose free molecule isn't wholly among those atoms.", "warnings": "The optimiser's points go through the program's interface for dynamics, which can warn of a trajectory's energy whenever the search jumps to an unrelated structure. A real change of electronic state at a given structure shows against its single point, and is then listed as a doubt."}, "known_errors": ["This sort of step hasn't been checked against measurements. Where 17 of our saddles' energies from the gas were set against experiments, mostly for small molecules on silicon and metals, r²SCAN+rVV10 was off by 0.38 eV on average (70% of their mean size), and too low in 16. On the same structures the error was 0.30 eV (55%) in rev-vdW-DF2, 0.28 eV (51%) in RPBE.", "In 94 random steps of this kind, a second search with two to four times the tries found a path more than 0.1 eV lower, or one with no barrier, in 6, where barriers averaged 1.0 eV. Six slower ones hadn't ended, and neither search can find a mechanism that wasn't among its routes.", "On our structures, mostly of non-metals, VASP's single points repeated 133 of r²SCAN+rVV10's barriers to 0.008 eV on average (1% of their mean size), and 159 reaction energies to 0.012 eV (1%). A finer k-mesh moved such values by under 0.01 eV on average (under 1%), and by 0.17 eV at most.", "Energies are electronic ones, extrapolated to no smearing, with no zero-point, thermal or entropy terms and no spin–orbit coupling. They hold for this slab and coverage, and the slab's size wasn't varied for this case."], "reacting_bonds": {"site_and_mechanism": "the molecule's H atom bonds to the surface group's C atom, and the rest of the molecule stays on the surface", "bonds_to_form": ["H107–C98"], "bonds_to_break": ["N106–H107", "Ga10–C98"], "pairs_that_the_search_drew_together": ["N106–Ga6"]}, "outcome": "One saddle was found on the path.", "values": [{"quantity": "barrier", "definition": "The energy of the saddle less that of the path's start.", "eV": {"r²SCAN+rVV10": 1.67, "HSE06-D3(BJ)": 1.74, "rev-vdW-DF2": 1.61, "RPBE": 1.72, "ωB97M-V": 1.9}, "agreement": "The slab's 4 methods with dispersion span 0.29 eV, or 17% of r²SCAN+rVV10's value.", "zero_point_term_to_add_eV": {"r²SCAN+rVV10": -0.19}}, {"quantity": "saddle's energy from the gas", "definition": "The energy of the saddle less that of the reactants apart. It's negative where the saddle lies below the gas's level.", "eV": {"r²SCAN+rVV10": -0.46, "HSE06-D3(BJ)": -0.32, "rev-vdW-DF2": -0.32, "RPBE": 0.68, "ωB97M-V": -0.11}, "agreement": "The slab's 4 methods with dispersion agree on the sign, and span 0.35 eV, or 76% of r²SCAN+rVV10's value. RPBE, without dispersion, has the opposite sign to r²SCAN+rVV10."}, {"quantity": "reverse barrier", "definition": "The energy of the saddle less that of the path's end.", "eV": {"r²SCAN+rVV10": 0.55, "HSE06-D3(BJ)": 0.54, "rev-vdW-DF2": 0.52, "RPBE": 0.72, "ωB97M-V": 0.78}, "agreement": "The slab's 4 methods with dispersion span 0.26 eV, or 47% of r²SCAN+rVV10's value.", "zero_point_term_to_add_eV": {"r²SCAN+rVV10": -0.13}}, {"quantity": "adsorption energy", "definition": "The energy of the path's start less that of the reactants apart. It's negative where the gas binds, before it reacts. Only places near the reacting sites were searched.", "eV": {"r²SCAN+rVV10": -2.12, "HSE06-D3(BJ)": -2.06, "rev-vdW-DF2": -1.93, "RPBE": -1.04, "ωB97M-V": -2.01}, "agreement": "The slab's 4 methods with dispersion agree on the sign, and span 0.19 eV, or 9% of r²SCAN+rVV10's value. RPBE, without dispersion, has the same sign as r²SCAN+rVV10."}, {"quantity": "reaction energy", "definition": "The energy of the products apart less that of the reactants apart. It's negative where the step releases energy. The surface after was relaxed from this path's end, and may not be in its lowest form.", "eV": {"r²SCAN+rVV10": -0.6, "HSE06-D3(BJ)": -0.43, "rev-vdW-DF2": -0.56, "RPBE": -0.32, "ωB97M-V": -0.46}, "agreement": "The slab's 4 methods with dispersion agree on the sign, and span 0.17 eV, or 28% of r²SCAN+rVV10's value. RPBE, without dispersion, has the same sign as r²SCAN+rVV10."}, {"quantity": "reaction energy to the lowest product found", "definition": "The same equation's energy, to the lowest product of a separate search over sites and conformers, which a learned potential proposed and DFT relaxed. This case's series take this value. In it Ga5 is bonded to N4, N106, N19 and N7; Ga10 is bonded to N12, N24 and N7; N106 is bonded to H108, N105 and Ga5. It's also held by Ga1–N105.", "eV": {"r²SCAN+rVV10": -1.28, "HSE06-D3(BJ)": -1.15, "rev-vdW-DF2": -1.23, "RPBE": -0.98, "ωB97M-V": -1.15}, "agreement": "The slab's 4 methods with dispersion agree on the sign, and span 0.13 eV, or 10% of r²SCAN+rVV10's value. RPBE, without dispersion, has the same sign as r²SCAN+rVV10."}, {"quantity": "reaction energy before anything leaves", "definition": "The energy of the path's end less that of the reactants apart.", "eV": {"r²SCAN+rVV10": -1.01, "HSE06-D3(BJ)": -0.86, "rev-vdW-DF2": -0.84, "RPBE": -0.04, "ωB97M-V": -0.89}, "agreement": "The slab's 4 methods with dispersion agree on the sign, and span 0.17 eV, or 17% of r²SCAN+rVV10's value. RPBE, without dispersion, has the same sign as r²SCAN+rVV10."}, {"quantity": "desorption energy of what leaves", "definition": "The energy of the products apart less that of the path's end. It includes the surface's relaxation afterwards, and no barrier to it was searched for.", "eV": {"r²SCAN+rVV10": 0.41, "HSE06-D3(BJ)": 0.43, "rev-vdW-DF2": 0.28, "RPBE": -0.28, "ωB97M-V": 0.44}, "agreement": "The slab's 4 methods with dispersion agree on the sign, and span 0.16 eV, or 39% of r²SCAN+rVV10's value. RPBE, without dispersion, has the opposite sign to r²SCAN+rVV10."}], "rate_constants": {"about": "log₁₀ of rates in s⁻¹ over one saddle at one site, by harmonic transition-state theory. Each takes its method's energies, and r²SCAN+rVV10's quantum vibrations of the atoms that the zero-point terms cover, with those under 50 cm⁻¹ raised to that. The spread is that of the methods with dispersion. It isn't the whole error, since tunnelling, other paths, anharmonic motion and the other atoms' entropy are left out. None is given where a barrier is too low for the theory, or from a molecule that the method binds by under 3kT. They haven't been checked against measurements, and aren't rates of growth or etching.", "tables": [{"of": "From the path's start over the saddle. The molecule can desorb instead, so this doesn't rank gases by how readily they react.", "rates": [{"celsius": 700, "log10_per_second": {"r²SCAN+rVV10": 5.2, "HSE06-D3(BJ)": 4.8, "rev-vdW-DF2": 5.5, "RPBE": 4.9, "ωB97M-V": 4.0}, "spread_in_decades": 1.5}, {"celsius": 900, "log10_per_second": {"r²SCAN+rVV10": 6.6, "HSE06-D3(BJ)": 6.3, "rev-vdW-DF2": 6.8, "RPBE": 6.3, "ωB97M-V": 5.6}, "spread_in_decades": 1.2}, {"celsius": 1100, "log10_per_second": {"r²SCAN+rVV10": 7.6, "HSE06-D3(BJ)": 7.3, "rev-vdW-DF2": 7.8, "RPBE": 7.4, "ωB97M-V": 6.7}, "spread_in_decades": 1.1}]}, {"of": "Backwards from the path's end over the saddle. The molecule can desorb instead, so this doesn't rank gases by how readily they react.", "rates": [{"celsius": 700, "log10_per_second": {"r²SCAN+rVV10": 10.1, "HSE06-D3(BJ)": 10.2, "rev-vdW-DF2": 10.3, "RPBE": null, "ωB97M-V": 8.9}, "spread_in_decades": 1.4}, {"celsius": 900, "log10_per_second": {"r²SCAN+rVV10": 10.5, "HSE06-D3(BJ)": 10.6, "rev-vdW-DF2": null, "RPBE": null, "ωB97M-V": 9.5}}, {"celsius": 1100, "log10_per_second": {"r²SCAN+rVV10": 10.8, "HSE06-D3(BJ)": 10.8, "rev-vdW-DF2": null, "RPBE": null, "ωB97M-V": 10.0}}]}]}, "states": {"about": "All of these are r²SCAN+rVV10's, unless a key names another method. An atom's number is its place in the cell, and a bonded neighbour is any atom within about 1.3 times the sum of the covalent radii, which at a saddle can be a mere contact. Energies count from the surface before the step, with any arriving gas far away. An imaginary wavenumber is from DFT's curvature along a direction that the optimiser's model gave, so its size is a lower limit. Stiff vibrations are the harmonic ones above 1300 cm⁻¹, of the atoms around the reacting bonds alone. A slab's gap and edges are those of the whole thin slab at its k-points, surface states and underside included, so they aren't the material's own. Those points omit Γ, so they can overstate even the slab's gap, and serve only to compare states. Where a molecule has no bound empty level, its LUMO is a state of its box. The dipole is the whole cell's, and is positive where its positive end is on top.", "in_order": [{"state": "the surface before the step", "is": "a minimum", "lengths_Å": {"Ga10–C98": 1.97}, "stiff_vibrations_per_cm": [1436, 2997, 3069], "bonded_neighbours_Å": {"Ga6": "N8 1.83, N3 1.85, N20 1.92", "Ga10": "N12 1.89, N24 2.01, N7 2.07, C98 1.97", "C98": "H104 1.09, H103 1.10, C99 1.53, Ga10 1.97"}, "bader_charges_e": {"Ga6": 1.56, "Ga10": 1.54, "C98": -0.33}, "gap_eV": {"r²SCAN+rVV10": 2.63, "HSE06-D3(BJ)": 3.48}, "band_edges_from_the_vacuum_eV": {"r²SCAN+rVV10": {"highest_filled": -5.61, "lowest_empty": -2.98}, "HSE06-D3(BJ)": {"highest_filled": -6.08, "lowest_empty": -2.6}}, "dipole_e_Å": 0.12}, {"state": "the arriving gas", "is": "a molecule of N₂H₄", "lengths_Å": {"N106–H107": 1.01}, "stiff_vibrations_per_cm": [1330, 1677, 3446, 3551], "bonded_neighbours_Å": {"N106": "H107 1.01, H108 1.02, N105 1.43", "H107": "N106 1.01"}, "bader_charges_e": {"N106": -0.69, "H107": 0.35}, "homo_lumo_gap_eV": {"r²SCAN+rVV10": 5.76, "HSE06-D3(BJ)": 6.3}}, {"state": "the path's start", "is": "a minimum", "energy_eV": -2.12, "lengths_Å": {"H107–C98": 2.69, "N106–H107": 1.06, "Ga10–C98": 1.98, "N106–Ga6": 2.23}, "stiff_vibrations_per_cm": [1311, 1430, 1467, 1534, 2765, 3001, 3057, 3495], "bonded_neighbours_Å": {"Ga6": "N8 1.88, N3 1.89, N20 1.95, N106 2.23", "Ga10": "N12 1.89, N24 2.00, N7 2.06, C98 1.98", "C98": "H104 1.09, H103 1.10, C99 1.53, Ga10 1.98", "N106": "H108 1.02, H107 1.06, N105 1.47, Ga6 2.23", "H107": "N106 1.06"}, "bader_charges_e": {"Ga6": 1.65, "Ga10": 1.56, "C98": -0.34, "N106": -0.82, "H107": 0.48, "sum over the atoms from the gas": 0.1}, "gap_eV": {"r²SCAN+rVV10": 2.75, "HSE06-D3(BJ)": 3.57}, "dipole_e_Å": 0.69, "other_bonds_since_the_reactants": "Ga2–N105 formed"}, {"state": "the saddle", "is": "a saddle", "energy_eV": -0.46, "lengths_Å": {"H107–C98": 1.29, "N106–H107": 1.52, "Ga10–C98": 2.11, "N106–Ga6": 2.06}, "angles_deg": {"N106–H107–C98": 167, "Ga10–C98–H107": 132}, "imaginary_wavenumber_per_cm": 855, "stiff_vibrations_per_cm": [1367, 1404, 1459, 1525, 2394, 3053, 3411], "bonded_neighbours_Å": {"Ga6": "N8 1.90, N3 1.92, N20 1.97, N106 2.06", "Ga10": "N12 1.87, N24 1.96, N7 2.02, C98 2.11", "C98": "H104 1.09, H103 1.14, H107 1.29, C99 1.52, Ga10 2.11", "N106": "H108 1.02, N105 1.49, Ga6 2.06", "H107": "C98 1.29"}, "bader_charges_e": {"Ga6": 1.67, "Ga10": 1.61, "C98": -0.63, "N106": -0.82, "H107": 0.36}, "gap_eV": {"r²SCAN+rVV10": 2.78, "HSE06-D3(BJ)": 3.62}, "dipole_e_Å": 0.74, "other_bonds_since_the_reactants": "Ga2–N105 formed"}, {"state": "the path's end", "is": "a minimum", "energy_eV": -1.01, "lengths_Å": {"H107–C98": 1.09, "N106–H107": 2.75, "Ga10–C98": 2.65, "N106–Ga6": 1.98}, "stiff_vibrations_per_cm": [1372, 1440, 1475, 1501, 2828, 3059, 3105, 3409], "bonded_neighbours_Å": {"Ga6": "N8 1.92, N3 1.95, N106 1.98, N20 1.98", "Ga10": "N12 1.83, N24 1.88, N7 1.94", "C98": "H107 1.09, H104 1.09, H103 1.11, C99 1.52", "N106": "H108 1.02, N105 1.49, Ga6 1.98", "H107": "C98 1.09"}, "bader_charges_e": {"Ga6": 1.69, "Ga10": 1.63, "C98": -0.03, "N106": -0.83, "H107": 0.05}, "gap_eV": {"r²SCAN+rVV10": 2.53, "HSE06-D3(BJ)": 3.44}, "dipole_e_Å": 0.66, "other_bonds_since_the_reactants": "Ga2–N105 formed"}, {"state": "the surface after the step", "is": "a minimum", "lengths_Å": {"N106–Ga6": 1.97}, "stiff_vibrations_per_cm": [1442, 3437], "bonded_neighbours_Å": {"Ga6": "N8 1.92, N3 1.95, N106 1.97, N20 1.99", "Ga10": "N12 1.82, N24 1.87, N7 1.93", "N106": "H108 1.02, N105 1.48, Ga6 1.97"}, "bader_charges_e": {"Ga6": 1.7, "Ga10": 1.59, "N106": -0.84}, "gap_eV": {"r²SCAN+rVV10": 2.3, "HSE06-D3(BJ)": 3.24}, "band_edges_from_the_vacuum_eV": {"r²SCAN+rVV10": {"highest_filled": -4.81, "lowest_empty": -2.51}, "HSE06-D3(BJ)": {"highest_filled": -5.37, "lowest_empty": -2.13}}, "dipole_e_Å": 0.5, "other_bonds_since_the_reactants": "Ga2–N105 formed"}, {"state": "the leaving gas", "is": "a molecule of C₂H₆", "lengths_Å": {"H107–C98": 1.09}, "stiff_vibrations_per_cm": [1407, 1504, 1504, 3031, 3092, 3095], "bonded_neighbours_Å": {"C98": "H107 1.09, H104 1.09, H103 1.09, C99 1.52", "H107": "C98 1.09"}, "bader_charges_e": {"C98": 0.06, "H107": -0.02}, "homo_lumo_gap_eV": {"r²SCAN+rVV10": 8.38, "HSE06-D3(BJ)": 8.79}}]}, "structures": {"about": "Positions in Å of the reacting groups and the atoms that hold them, with the vacuum along +z. The slab is periodic in its plane, so two bonded atoms may be printed a cell apart. The minima and saddles are r²SCAN+rVV10's.", "the path's start": "Ga2 6.42 0.16 13.59; N3 11.87 1.95 13.66; Ga6 10.09 2.60 13.61; N7 4.57 4.58 13.63; N8 10.03 4.48 13.66; Ga10 6.51 5.26 13.81; N12 6.45 7.14 13.64; N20 9.14 1.95 12.04; N24 7.29 4.58 12.10; C98 7.12 4.71 15.62; C99 6.79 5.80 16.64; H100 7.12 5.54 17.65; H101 7.26 6.75 16.37; H102 5.72 6.00 16.69; H103 6.64 3.77 15.90; H104 8.20 4.55 15.58; N105 8.13 0.37 15.03; N106 8.58 1.77 15.03; H107 7.71 2.27 14.68; H108 8.77 2.06 15.98; H109 8.95 -0.19 14.65; H110 7.90 0.09 15.98", "the saddle": "Ga2 6.47 0.22 13.62; N3 11.85 1.97 13.65; Ga6 10.02 2.57 13.68; N7 4.56 4.58 13.63; N8 10.03 4.47 13.66; Ga10 6.46 5.26 13.70; N12 6.47 7.12 13.69; N20 9.13 1.95 12.04; N24 7.30 4.58 12.07; C98 7.30 4.19 15.32; C99 6.52 4.44 16.60; H100 7.05 4.07 17.48; H101 6.34 5.51 16.77; H102 5.55 3.94 16.58; H103 6.90 3.40 14.60; H104 8.25 4.70 15.16; N105 8.15 0.50 15.04; N106 8.79 1.84 15.15; H107 7.92 3.06 15.38; H108 9.40 1.76 15.97; H109 8.91 -0.15 14.71; H110 7.85 0.24 15.97", "the path's end": "Ga2 6.50 0.24 13.65; N3 11.83 1.97 13.66; Ga6 9.96 2.53 13.74; N7 4.57 4.57 13.62; N8 10.00 4.45 13.67; Ga10 6.35 5.32 13.48; N12 6.46 7.14 13.67; N20 9.13 1.95 12.04; N24 7.31 4.57 12.04; C98 7.31 4.71 15.87; C99 6.13 5.11 16.72; H100 6.46 5.56 17.66; H101 5.50 5.86 16.23; H102 5.50 4.25 16.98; H103 7.03 4.04 15.02; H104 7.90 5.56 15.52; N105 8.14 0.42 15.02; N106 8.83 1.73 15.15; H107 8.01 4.04 16.38; H108 9.47 1.57 15.94; H109 8.86 -0.27 14.73; H110 7.79 0.20 15.94"}, "notes_on_the_results": {"doubts": ["In its lowest product the fragment is on a neighbouring Ga atom, and the group's own site is bare, so the reaction energy includes any difference between those sites."]}, "run_times": ["relaxations with the learned potential PET-MAD and D3(BJ) (104 atoms): 71 s on 8 vCPUs (AMD EPYC).", "search for the step's paths with the learned potential PET-MAD and D3(BJ), 2 runs (110 atoms): 1,390 to 1,480 s each on 16 vCPUs (AMD EPYC).", "r²SCAN+rVV10 relaxation in our DFT code, with the learned potential PET-MAD choosing the steps, 13 runs (102 to 110 atoms): 47 to 144 s each on 16 vCPUs (AMD EPYC, Intel Xeon).", "r²SCAN+rVV10 single point in our DFT code, with a search for lower electronic states, 19 runs (102 to 110 atoms): 79 to 406 s each on 16 vCPUs (AMD EPYC, Intel Xeon).", "r²SCAN+rVV10 relaxation of a molecule in our DFT code, with the learned potential PET-MAD choosing the steps, 3 runs (6 to 8 atoms): 17 to 27 s each on 8 vCPUs (AMD EPYC, Intel Xeon).", "r²SCAN+rVV10 single point of a molecule in our DFT code, with a search for lower electronic states, 3 runs (6 to 8 atoms): 16 to 32 s each on 8 vCPUs (AMD EPYC, Intel Xeon).", "r²SCAN+rVV10 search for saddles and their ends in our DFT code, with the learned potential PET-MAD choosing the steps, 2 runs (110 atoms): 862 to 1,315 s each on 16 vCPUs (AMD EPYC).", "rev-vdW-DF2 single point of a molecule in our DFT code, with a search for lower electronic states, 3 runs (6 to 8 atoms): 9 to 83 s each on 8 vCPUs (AMD EPYC, Intel Xeon).", "RPBE single point of a molecule in our DFT code, with a search for lower electronic states, 3 runs (6 to 8 atoms): 6 to 15 s each on 8 vCPUs (AMD EPYC, Intel Xeon).", "HSE06-D3(BJ) single point of a molecule in our DFT code, with a search for lower electronic states, 3 runs (6 to 8 atoms): 14 to 74 s each on 8 vCPUs (AMD EPYC, Intel Xeon).", "ωB97M-V single point of a molecule in our DFT code, with a search for lower electronic states, 3 runs (6 to 8 atoms): 33 to 142 s each on 8 vCPUs (AMD EPYC, Intel Xeon).", "rev-vdW-DF2 single point in our DFT code, with a search for lower electronic states, 2 runs (102 to 104 atoms): 56 to 158 s each on 16 vCPUs (AMD EPYC, Intel Xeon).", "RPBE single point in our DFT code, with a search for lower electronic states, 2 runs (102 to 104 atoms): 51 to 55 s each on 16 vCPUs (AMD EPYC).", "HSE06-D3(BJ) single point in our DFT code, with a search for lower electronic states (104 atoms): 27 s on one H200.", "ωB97M-V single point in our DFT code, with a search for lower electronic states (104 atoms): 49 s on one H200.", "rev-vdW-DF2 single points on 4 structures in our DFT code, with a search for lower electronic states, 2 runs (110 atoms): 374 to 685 s each on 16 vCPUs (AMD EPYC, Intel Xeon).", "RPBE single points on 4 structures in our DFT code, with a search for lower electronic states, 2 runs (110 atoms): 326 to 471 s each on 16 vCPUs (AMD EPYC, Intel Xeon).", "HSE06-D3(BJ) single points on 4 structures in our DFT code, with a search for lower electronic states, 2 runs (110 atoms): 102 to 107 s each on one H100.", "ωB97M-V single points on 4 structures in our DFT code, with a search for lower electronic states, 2 runs (110 atoms): 193 to 198 s each on one H100.", "r²SCAN+rVV10 force constants by finite differences in our DFT code, 10 runs (102 to 110 atoms): 649 to 5,488 s each on 16 vCPUs (AMD EPYC, Intel Xeon).", "r²SCAN+rVV10 force constants by finite differences in our DFT code, 4 runs (6 to 8 atoms): 58 to 206 s each on 8 vCPUs (AMD EPYC, Intel Xeon).", "search for the lowest product with the learned potential PET-MAD and D3(BJ) (110 atoms): 236 s on 16 vCPUs (Intel Xeon).", "HSE06-D3(BJ) single point in our DFT code, with a search for lower electronic states (102 atoms): 34 s on one H100.", "ωB97M-V single point in our DFT code, with a search for lower electronic states (102 atoms): 46 s on one H100."]}